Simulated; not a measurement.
{"formula": "KCu3S2", "space_group": "C2/m", "property": "each d shell's own U and V, and the gap and moments with them", "method": {"name": "linear response for U and V in r²SCAN, starting from the crystal as relaxed in r²SCAN", "program": "dft", "settings": {"element": "Cu"}, "run_in": "r²SCAN+U+V", "as_run": ["Linear response in the DFT code, in r²SCAN, gives this crystal no U. Cu has a full d shell, with every orbital at least 96% filled, and a full shell barely responds to a shift of its levels, so that a U from it would mean nothing."], "in_general": "U, the repulsion within a d shell, and V, that with the ligands' p shells, come from their occupations' response to shifted levels, self-consistently in r²SCAN, on the ground state's structure and magnetic order. A U belongs to its functional and orbitals, here the 2+ ions'. Gaps missed measured ones by 0.4 eV on average in chlorides, bromides and chalcogenides, and 1 in oxides. MnF₂'s is over 3 eV too narrow. The DFT code calculates the states, their responses and each U and V. Our own scripts take means, gaps and orbitals' shares from its outputs, and the middle of any V that it gives only as a range."}, "values": {"mean_U_by_linear_response_in_r²SCAN_in_eV": null, "mean_V_to_the_ligands_by_linear_response_in_r²SCAN_in_eV": null, "band_gap_by_r²SCAN+U+V_in_eV": null, "band_gap_by_r²SCAN+U_with_its_own_U_and_no_V_in_eV": null, "largest_moment_of_an_atom_by_r²SCAN+U+V_in_μB": null}, "structure": {"cell": {"a": 14.52, "b": 3.869, "c": 8.246, "beta": 113.04}, "sites": [["K", "4i", 0.1338, 0, 0.0434], ["Cu", "4i", 0.0649, 0, 0.4115], ["Cu", "4i", 0.31, 0, 0.5799], ["Cu", "4i", 0.4061, 0, 0.3614], ["S", "4i", 0.1935, 0, 0.691], ["S", "4i", 0.4774, 0, 0.7589]], "relaxed_in": "r²SCAN", "starting_structure": "a measured one from the Crystallography Open Database"}, "notes_on_the_results": {"notes": ["Linear response in the DFT code, in r²SCAN, gives this crystal no U. Cu has a full d shell, with every orbital at least 96% filled, and a full shell barely responds to a shift of its levels, so that a U from it would mean nothing."]}, "run_times": {"this_calculation": ["r²SCAN+U+V ground state (12 atoms, 10 k-points): 3 s on 16 vCPUs (AMD EPYC)."]}}